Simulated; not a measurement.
{"formula": "SrV2O6", "space_group": "C2/m", "property": "spin–orbit splittings at the band edges", "method": {"name": "r²SCAN with spin–orbit coupling", "program": "dft", "known_error": "In our tests on 11 semiconductors with no atom heavier than tellurium, r²SCAN's split-off energies were typically 5% under the measured ones (in Carrier and Wei, arXiv:cond-mat/0403409), while its gaps are usually too narrow, and its spin splittings have had only one test against measurement (Sakano et al., arXiv:1205.3005)."}, "notes": ["The bands, and so the gap, were made self-consistent with spin–orbit coupling, with no atom moved.", "The crystal has an inversion, which with time reversal keeps every level twofold, so no band's spins are split.", "Coordinates of k are in the reciprocal axes of the conventional cell.", "The remaining notes are on the crystal's structure and ground state.", "In our tests on thirteen oxides of pentavalent V, the gap in r²SCAN was from 13% narrower than the measured one to 30% wider, and more often wider."], "structure": {"cell": {"a": 9.298, "b": 3.635, "c": 7.397, "beta": 109.35}, "sites": [["Sr", "2a", 0, 0, 0], ["V", "4i", 0.1858, 0, 0.6307], ["O", "4i", 0.0244, 0, 0.6794], ["O", "4i", 0.3019, 0, 0.4355], ["O", "4i", 0.3184, 0, 0.8488]], "relaxed_in": "r²SCAN", "starting_structure": "a calculated one from the Alexandria database"}, "values": {"r²SCAN_gap_without_the_coupling_eV": 2.84, "r²SCAN_gap_with_the_coupling_eV": 2.84, "valence_top_at": "zone-boundary point k = (0.5, 0.5, 0)", "conduction_bottom_at": "zone-boundary point k = (1, 0, 0)", "valence_spin_splitting_meV": 0, "valence_spin_splitting_coefficient_α_eV_Å": 0, "conduction_spin_splitting_meV": 0, "conduction_spin_splitting_coefficient_α_eV_Å": 0}, "ground_state": {"method": "r²SCAN", "program": "dft", "energy_above_hull_meV_per_atom": 33, "magnetic_order": "none"}, "notes_on_the_results": {"notes": ["Without the coupling, neither edge is a threefold level that lies clear of the other bands, so no split-off energy is given.", "The remaining notes are on the crystal's structure and ground state.", "The crystal lies 33 meV per atom above another structure of this formula, a measured one (COD 1540209) in space group Pnma."]}, "run_times": {"this_property": ["r²SCAN+SOC single point with band energies (9 atoms, 100 k-points, with a search for the band edges over many further k-points): 8 s on 16 vCPUs (AMD EPYC)."]}}